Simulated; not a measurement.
{"formula": "C4H7ONICl", "space_group": "P-1", "property": "point defect", "of": {"defect": "C vacancy", "site": ["C", "2i", 0.0259, 0.31, 0.0358]}, "method": {"name": "r²SCAN+rVV10 supercell at one k-point, searched from several starting structures in PBEsol, corrected for its size, and set against HSE06's band edges", "program": "VASP 6.6.1, with our DFT code for the band edges and the permittivity, and pydefect 0.10.1 for the correction"}, "notes": ["Only the nearest neighbours are listed, so longer bonds may be left out.", "The remaining notes are on the crystal's structure and ground state.", "In a crystal of molecules, the gap in r²SCAN+rVV10 was typically 35 to 45% narrower than by G₀W₀ in our tests."], "caution": "Some of these results are doubtful; see the notes after them.", "values": {"stable_charges": null, "transition_levels": null, "formation_energy_with_fermi_level_at_valence_band_top_eV": null, "formation_energy_with_fermi_level_in_mid_gap_eV": null}, "structure": {"cell": {"a": 5.574, "b": 6.957, "c": 10.016, "alpha": 94.8, "beta": 105.97, "gamma": 107.57}, "sites": [["C", "2i", 0.0259, 0.31, 0.0358], ["C", "2i", 0.0601, 0.2942, 0.6616], ["C", "2i", 0.1023, 0.256, 0.8094], ["C", "2i", 0.1254, 0.5029, 0.1467], ["H", "2i", 0.1482, 0.7268, 0.3904], ["H", "2i", 0.1064, 0.4589, 0.2456], ["H", "2i", 0.1184, 0.1887, 0.6019], ["H", "2i", 0.1517, 0.2173, 0.0645], ["H", "2i", 0.1771, 0.7812, 0.9713], ["H", "2i", 0.1781, 0.4509, 0.6601], ["H", "2i", 0.3357, 0.5851, 0.1626], ["O", "2i", 0.2105, 0.129, 0.8557], ["N", "2i", 0.0238, 0.3609, 0.8971], ["I", "2i", 0.3921, 0.942, 0.7298], ["Cl", "2i", 0.4065, 0.2491, 0.3955]], "relaxed_in": "r²SCAN+rVV10", "starting_structure": "a measured one from the Crystallography Open Database"}, "ground_state": {"method": "r²SCAN+rVV10", "program": "our DFT code", "energy_above_hull_meV_per_atom": 228, "magnetic_order": "none"}, "notes_on_the_results": {"notes": ["Charges from +2 to −4 were calculated, in a supercell of 90 atoms whose images lie 10.1 Å apart. There, at one mean-value k-point, away from Γ, VASP relaxed 24 defect structures with PBEsol, and then, with r²SCAN+rVV10, the best at each charge that the defect held. A relaxation stops, often at its first step in the second functional, once it is predicted to gain under 4 meV more in the first or 8 meV in the second, and that gain is counted. One that runs out of steps may have up to 50 meV left. The size correction (after Kumagai and Oba) uses a static permittivity of 3.0 to 6.6 by axis. Of two sites it is on the one that is lowest at a charge of 0, by 2.72 eV in PBEsol. Its other charges were started only there, and on another site its levels may differ. Of the four sites that C has, only three were calculated.", "The band edges are HSE06's, by our DFT code, 3.9 eV apart. Aligned by the mean electrostatic potential, HSE06's valence-band top lies 0.50 eV below r²SCAN+rVV10's, and its conduction-band bottom 0.41 eV above r²SCAN+rVV10's, whose gap is 2.97 eV with the supercell's settings. These values leave out spin–orbit coupling, which narrows the ground state's gap by 0.07 eV. Unless it is said below, a deep level stays put while those edges move, so its depth changes by that edge's shift.", "The defect's levels aren't settled, since at a charge of −2 and −4 the whole cell rearranged. Started from the same rearrangement, the perfect supercell gains nothing that matters in PBEsol, so the rearrangement is the defect's own, and reaches too far for this cell.", "The study goes on without counting those runs of the defect, so none of the numbers below is settled. That leaves no calculated state at a charge of −4, though one there may be stable. It may lie far lower, so any formation energy below may be far too high, and any charge beyond those that were calculated is a guess. As the Fermi level rises through the gap, the defect's charge goes from 0 to −1. (0/−1) lies 2.89 eV above the valence-band top and 0.99 eV below the conduction-band bottom.", "At a charge of 0, one H atom nearby moves 1.9 Å, into the empty site, and then has 1 C at 1.10 Å, while 2 other H atoms move 1.0 to 1.2 Å, and 4 atoms have between them formed 1 H–N bond of 1.01 Å and 1 C–H bond of 1.10 Å. At a charge of −1, with one unpaired electron and 94% of the atoms' spin on one I and one Cl, one H atom nearby moves 2.1 Å, into the empty site, and then has 1 C at 1.10 Å, while one other H atom moves 1.3 Å away from the site, and 4 atoms have between them formed 1 H–N bond of 1.02 Å and 1 C–H bond of 1.10 Å.", "Formation energy, not settled: −0.03 eV with the Fermi level in mid-gap (−0.03 eV at the valence-band top and −1.03 eV at the conduction-band bottom), with a chemical potential, counted from the element at 0 K, of 0.00 eV for C, in equilibrium with elemental C, solid CH₄ from the Materials Project, solid NH₄I₃ from the Materials Project and solid NH₄I from the Materials Project. By these energies the crystal can't form from Cl₂, H₂, I₂, N₂ and O₂ at 1000 K and 1 bar (−1.20 eV for Cl, −0.71 eV for H, −1.06 eV for I, −1.03 eV for N and −1.10 eV for O), so, of the growths that its competing phases allow, the one that needs the least of those gases is taken, whether or not it is the best. Where the energy is below zero, the defect would form until it had moved the Fermi level. These energies put the crystal 228 meV per atom above its competing phases of other formulas, so it is taken as level with them, which narrows the chemical potentials' range or fixes them.", "At a charge of −1 the defect can capture a hole from the valence-band top, which frees 2.89 eV. Its luminescence isn't settled, since its levels aren't, so these numbers are only for information. The atoms then move, by 10.0 amu^½ Å in mass-weighted distance, and give 1.48 eV to phonons, so the emission peaks at 1.40 eV. Of that relaxation, 0.13 eV is the correction for the cell's size, mostly for the ions' polarisation beyond it. The motion and its forces are only those within the cell. By the forces that set off that motion, the phonons' mean energy is 27 meV, and so the Huang–Rhys factor is 56. That makes the band 0.47 eV wide at half its height in the cold, and 0.68 eV at 300 K. The two states' parabolas cross 0.33 eV up, which is the classical barrier to capture without light. Any error in HSE06's gap passes into these energies.", "At a charge of +2, 0, −1, −2 and −4 at least one starting structure didn't settle, or rearranged the whole cell, and is left out. It didn't settle on every site, so a lower one may have been missed.", "These further numbers aren't settled. A state at a charge of −4 isn't counted, since the whole cell rearranged. If it is counted, then by r²SCAN+rVV10's own states, at +2, +1, 0, −1, −2, −3 and −4, the uncounted state at a charge of −4 misses being stable by 1.69 eV."], "on_the_method": {"known_error": "This sort of defect wasn't checked systematically, but donors' levels deeper than 0.1 eV were 0.4 eV from measured ones on average, and anion vacancies' 0.6 eV; formation energies were 0.5 eV off for Schottky and Frenkel pairs, nearly all in halides, and a like calculation of neutral oxygen vacancies was 0.8 eV off."}}, "run_times": {"this_property": ["Our DFT code, r²SCAN single point, 2 runs (30 atoms): 6 s (30 k-points) and 19 s (126 k-points) on 16 vCPUs (AMD EPYC).", "Our DFT code, r²SCAN single point with band energies, 4 runs (30 atoms): from 9 s (30 k-points, bands at 55 k-points) to 16 s (30 k-points, bands at 112 k-points) on 16 vCPUs (AMD EPYC), summing to 44 s.", "Our DFT code, HSE06 single point with band energies (30 atoms, 30 k-points, bands at 2 k-points): 2.7 min on 16 vCPUs (AMD EPYC).", "Our DFT code, r²SCAN DFPT Γ-point phonons, permittivity and Born charges with their ground state (30 atoms, 48 k-points, further k-points of its own for the field's response): 64 s on 16 vCPUs (AMD EPYC).", "pydefect, finite-size charge corrections, 29 runs: 2 to 4 s each on 4 vCPUs, summing to 76 s.", "Its runs, timed or not, include those on the perfect crystal, and any on an element, but not those behind its hull of competing phases."]}}